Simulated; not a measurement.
{"formula": "Ba4MnGa2S6F4", "space_group": "Cmce", "property": "surface energy and band edges", "of": {"face": "(2 0 1)", "terminations": ["S, with Ga at 0.13 Å beneath it as cut", "S, with Ba at 0.51 Å beneath it as cut"]}, "method": {"name": "r²SCAN on a slab, with HSE06 for the band edges that are marked so", "program": "dft", "known_error": "Magnets with a gap are untested, and on ten faces of other crystals ionisation energies were on average 0.8 eV too low in r²SCAN and 0.4 eV off in HSE06, and up to 1.7 and 1.1 too low."}, "notes": ["The slab was started in the crystal's magnetic order, and no other was tried at the face.", "The band edges are the crystal's own, and leave out the face's states in the gap, which either side may hold.", "The moments are sizes, for each element's outermost atoms, however deep those lie. Each is within a sphere whose radius is about 0.4 of its atom's shortest bond, so a change in that bond at the face changes the value by that alone.", "The cut breaks 11.2 Ba–S (3.24 to 3.74 Å), 4.1 Ba–F (2.64 to 2.70 Å), 2.0 Mn–S (2.61 to 2.68 Å) and 1.0 Ga–S (2.24 Å) bonds per nm², for the two new faces together.", "The slab's two sides differ, so its energy and stress are their means, and any pair of numbers is in the order of the terminations.", "The slab's atoms weren't shaken in DFT, so any distortion that orders the orbitals at the face may have been missed. In our tests with a U on six faces whose ions have a choice of orbitals, shaking lowered two surface energies, by 12 and 23%.", "The slab is bare and stoichiometric. A learned potential (PET-OMat) chose its cut and starting positions, from which r²SCAN relaxed it, with its middle held. A reconstruction may have been missed.", "The remaining notes are on the crystal's structure and ground state.", "r²SCAN can choose the wrong magnetic order, or give one to a crystal that really has none."], "caution": "Some of these results are doubtful; see the notes after them.", "values": {"mean_surface_energy_J_per_m2": 0.59, "ionisation_energy_eV": [4.63, 4.48], "electron_affinity_eV": [1.96, 1.81], "ionisation_energy_hse06_eV": [5.28, 5.13], "electron_affinity_hse06_eV": [1.4, 1.25], "filled_surface_states_above_valence_top_eV": 0.45, "mean_tensile_surface_stress_averaged_over_directions_N_per_m": 0.3, "outer_atoms_move_out_from_slab_middle_A": [{"S": 0.19}, {"S": 0.13}], "moment_within_spheres_of_topmost_atoms_μB": [{"Mn": 4.22}, {"Mn": 4.15}], "their_moment_within_spheres_in_the_crystal_μB": [{"Mn": 4.4}, {"Mn": 4.4}]}, "structure": {"cell": {"a": 18.794, "b": 6.157, "c": 12.826}, "sites": [["Ba", "16g", 0.1724, 0.2341, 0.3744], ["Mn", "4a", 0, 0, 0], ["Ga", "8f", 0, 0.1438, 0.6737], ["S", "8f", 0, 0.2305, 0.3431], ["S", "16g", 0.1, 0.2235, 0.1029], ["F", "8d", 0.2475, 0, 0], ["F", "8e", 0.25, 0.4827, 0.25]], "relaxed_in": "r²SCAN", "starting_structure": "a measured one from the Crystallography Open Database", "slab": {"atoms": 204, "thickness_A": 22.7, "surface_cell": {"a": 12.31, "b": 16.2, "gamma": 101.0}}}, "ground_state": {"method": "r²SCAN", "program": "dft", "energy_above_hull_meV_per_atom": 0, "magnetic_order": "antiferromagnetic"}, "notes_on_the_results": {"notes": ["Relaxing moves S atoms by up to 1.1 Å, so the values are of a face that has rearranged, and may no longer end as it was cut.", "The remaining notes are on the crystal's structure and ground state.", "Without a U, the gap in r²SCAN of a compound with moments on an open d shell can be several times too narrow."]}, "run_times": {"this_property": ["The learned potential PET-OMat, first guess at the structure, which DFT may not use (68 atoms): 10 s on 4 vCPUs (AMD EPYC).", "The learned potential PET-OMat, screening and relaxations of candidate slabs, 5 runs: from 12 s (at most 96 atoms) to 5.4 min (at most 200 atoms, 7 faces) on 16 vCPUs (AMD EPYC), summing to 12 min.", "r²SCAN single point, 15 runs (spin-polarised): from 28 s (68 atoms, 2 k-points, cell with vacuum) to 15 min (204 atoms, 4 k-points, cell with vacuum) on 16 vCPUs (AMD EPYC), summing to 77 min.", "r²SCAN single point, 5 runs (spin-polarised): from 5.0 min (68 atoms, 180 k-points) to 50 min (204 atoms, 25 k-points, cell with vacuum) on 32 vCPUs, summing to 2.5 h.", "r²SCAN relaxation in a fixed cell, 5 runs (spin-polarised, cell with vacuum): from 96 s (68 atoms, 4 k-points, 6 steps) to 8.5 min (136 atoms, 4 k-points, 8 steps) on 16 vCPUs (AMD EPYC), summing to 22 min.", "r²SCAN relaxation in a fixed cell (204 atoms, 4 k-points, spin-polarised, cell with vacuum, 8 steps): 9.4 min on 32 vCPUs (AMD EPYC).", "r²SCAN single point with band energies, 4 runs (spin-polarised): from 28 s (68 atoms, 6 k-points, bands at 1 k-point) to 31 min (204 atoms, 4 k-points, bands at 14 k-points, cell with vacuum) on 16 vCPUs (AMD EPYC), summing to 72 min.", "HSE06 single point with band energies (68 atoms, 4 k-points, bands at 2 k-points, spin-polarised): 2.4 min on 32 vCPUs (AMD EPYC).", "HSE06 single point, 2 runs (spin-polarised, cell with vacuum): 2.8 min (68 atoms, 2 k-points) and 5.3 min (136 atoms, 1 k-point) on 16 vCPUs (AMD EPYC).", "Together these used 138 vCPU-hours.", "These runs were for 6 cuts of its faces together."]}}